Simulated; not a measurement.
{"formula": "ScFeP", "space_group": "P2_1/m", "property": "relaxed structure and formation energy", "method": {"name": "r²SCAN", "program": "dft", "known_error": "On magnetic metals in our tests, it missed measured formation enthalpies by 0.08 eV per atom and volumes by 2% on average. Its competing phases and elements may have used any of our builds. Put on one zero, their energies agreed within 0.13 meV per atom in nine of ten, but about one magnetic run in fifty ended in another state."}, "notes": ["A learned potential took the relaxation's first steps, and DFT finished it. No distortion of lower symmetry was looked for, except any that an order of spins or orbitals brings, so the crystal may be unstable against one.", "The hull is built from a list of measured and predicted phases of these elements, in the same method. Most of those were relaxed by a learned potential and then loosely by DFT, which in a few left the potential's cell as it was.", "In our tests the cohesive energies of 22 transition metals missed by 0.4 eV per atom on average, and a compound carries its elements' errors in proportion.", "The states at the Fermi level are averaged over about 0.1 eV.", "A label such as Sc1 counts that element's sites, in the structure's order.", "r²SCAN puts the magnetic metals Cr, Fe and Co too low in energy beside many of their compounds, so one that has been made can seem unstable, most of all where that element is among its competing phases. In our tests, the formation energies of CoSb, Co₂P, Zr₂Co, HfCo₂, FeGe, FeSi and Cr₃Si lay about 0.1 to 0.2 eV per atom above measured ones, but those of Pt's alloys with Cr or Fe (CrPt₃, FePt, FePt₃ and Fe₃Pt) lay about as far below.", "r²SCAN can give a metal moments that are too large, or that the real one lacks, and can choose the wrong order."], "values": {"formation_energy_eV_per_atom": -1.056, "energy_above_hull_meV_per_atom": 73, "cohesive_energy_eV_per_atom": 5.08, "band_gap_eV": 0.0, "states_at_fermi_level_per_eV_per_atom": 0.31, "unenhanced_sommerfeld_coefficient_mJ_per_K2_per_mol_of_atoms": 0.73, "density_g_per_cm3": 5.05, "volume_Å3_per_atom": 14.45, "magnetic_order": "ferromagnetic", "kind_of_order_is_decided_in_this_method": true, "net_moment_μB_per_formula_unit": 2.0, "dimensions_of_bonding": 3, "is_polar": false, "nearest_neighbours_Å": {"Fe–P": 2.38, "Sc–P": 2.61}, "neighbours": {"Sc1": "5 P (1 at 2.61, 2 at 2.66 and 2 at 2.67 Å), 7 Fe at 2.86 to 2.92 Å and 3 Sc (1 at 3.34, 1 at 3.41 and 1 at 3.42 Å)", "Sc2": "5 P (4 at 2.66 and 1 at 2.68 Å), 5 Fe (2 at 2.89, 2 at 2.97 and 1 at 3.20 Å) and 5 Sc at 3.25 to 3.42 Å", "Sc3": "5 P (1 at 2.61, 2 at 2.65 and 2 at 2.68 Å), 6 Fe at 2.90 to 3.22 Å and 4 Sc (2 at 3.24, 1 at 3.34 and 1 at 3.37 Å)", "Fe1": "4 P (1 at 2.38, 2 at 2.42 and 1 at 2.56 Å), 3 Fe (2 at 2.50 and 1 at 2.74 Å) and 5 Sc (2 at 2.90 and 3 at 2.92 Å) [FeP₄ tetrahedron, angles 96 to 117°]", "Fe2": "4 P (2 at 2.38, 1 at 2.46 and 1 at 2.52 Å), 2 Fe at 2.56 Å and 6 Sc at 2.86 to 3.20 Å [FeP₄ tetrahedron, angles 97 to 116°]", "Fe3": "4 P (2 at 2.38, 1 at 2.44 and 1 at 2.51 Å), 1 Fe at 2.74 Å and 7 Sc at 2.89 to 3.22 Å [FeP₄ tetrahedron, angles 97 to 116°]", "P1": "5 Fe (3 at 2.38 and 2 at 2.42 Å) and 4 Sc (2 at 2.61 and 2 at 2.68 Å)", "P2": "3 Fe (1 at 2.51, 1 at 2.52 and 1 at 2.56 Å) and 6 Sc (2 at 2.65 and 4 at 2.66 Å)", "P3": "4 Fe (2 at 2.38, 1 at 2.44 and 1 at 2.46 Å) and 5 Sc (2 at 2.66, 2 at 2.67 and 1 at 2.68 Å)"}, "lowest_mixture_of_other_formulas": [{"formula": "ScP", "space_group": "Fm-3m", "share_of_atoms": 0.667, "formation_energy_eV_per_atom": -1.693, "structure_is_from": "the Materials Project"}, {"formula": "Fe", "share_of_atoms": 0.333}], "energy_above_that_mixture_meV_per_atom": 73}, "structure": {"cell": {"a": 6.483, "b": 3.612, "c": 11.111, "beta": 89.74}, "sites": [["Sc", "2e", 0.0378, 0.25, 0.217], ["Sc", "2e", 0.5393, 0.25, 0.1195], ["Sc", "2e", 0.6494, 0.25, 0.4152], ["Fe", "2e", 0.0018, 0.25, 0.5775], ["Fe", "2e", 0.1258, 0.25, 0.9642], ["Fe", "2e", 0.6387, 0.25, 0.7053], ["P", "2e", 0.2469, 0.25, 0.417], ["P", "2e", 0.2591, 0.25, 0.7512], ["P", "2e", 0.7571, 0.25, 0.9138]], "relaxed_in": "r²SCAN", "before_relaxation": {"source": "a calculated one from the Alexandria database", "space_group": "P2_1/m", "cell": {"a": 6.345, "b": 3.7, "c": 10.738, "beta": 90.19}, "sites": [["Sc", "2e", 0.0136, 0.25, 0.2068], ["Sc", "2e", 0.5151, 0.25, 0.1233], ["Sc", "2e", 0.6501, 0.25, 0.4205], ["Fe", "2e", 0.0036, 0.25, 0.5796], ["Fe", "2e", 0.1524, 0.25, 0.9624], ["Fe", "2e", 0.6543, 0.25, 0.7093], ["P", "2e", 0.238, 0.25, 0.4104], ["P", "2e", 0.2765, 0.25, 0.7526], ["P", "2e", 0.79, 0.25, 0.926]]}}, "notes_on_the_results": {"notes": ["Through its 5 P, Sc1 shares edges with 5 Sc and 7 Fe, and corners with 11 Sc (Sc–P–Sc 121 to 138°) and 5 Fe. Through its 5 P, Sc2 shares edges with 7 Sc and 5 Fe, and corners with 8 Sc (Sc–P–Sc 136 to 138°) and 8 Fe. Through its 5 P, Sc3 shares edges with 6 Sc and 6 Fe, and corners with 7 Sc (Sc–P–Sc 121 to 137°) and 9 Fe. Through its 4 P, Fe1 shares edges with 5 Sc and 3 Fe, and corners with 8 Sc and 8 Fe (Fe–P–Fe 96 to 142°). Through its 4 P, Fe2 shares edges with 6 Sc and 2 Fe, and corners with 9 Sc and 7 Fe (Fe–P–Fe 98 to 130°). Through its 4 P, Fe3 shares edges with 7 Sc and 1 Fe, and corners with 5 Sc and 11 Fe (Fe–P–Fe 99 to 142°).", "The formation energy is relative to hcp Sc (ferromagnetic in r²SCAN, unlike the real metal; the moments lower that metal by about 40 meV per Sc atom), ferromagnetic bcc Fe and black P (measured enthalpies usually start from red P or else from white P, which lies higher).", "Another structure of this formula, one built by analogy with a form of ScNiP, in space group Pnma, lies 11 meV per atom below the crystal. That structure has a formation energy of −1.066 eV per atom and 14.5 Å³ per atom, and is listed with 12 atoms in its primitive cell. On its own mesh of k-points, that structure's gap is zero in r²SCAN (a full calculation may find another magnetic order, and a gap that differs by about 1 eV)."]}, "run_times": {"relaxation_and_ground_state": ["The learned potential PET-OMat, first guess at the structure, which DFT may not use (18 atoms): 11 s on 4 vCPUs (AMD EPYC).", "r²SCAN single point, 2 runs (18 atoms): 28 s (40 k-points, spin-polarised) and 30 s (120 k-points, light settings) on 4 vCPUs (Intel Xeon).", "r²SCAN single point, 46 runs (spin-polarised): from 11 s (18 atoms, 120 k-points, light settings) to 84 s (36 atoms, 72 k-points, light settings) on 16 vCPUs, summing to 26 min.", "r²SCAN relaxation, 4 runs (spin-polarised): from 42 s (18 atoms, 150 k-points, 6 steps) to 3.3 min (36 atoms, 72 k-points, 7 steps) on 16 vCPUs (Intel Xeon), summing to 6.6 min.", "r²SCAN single point (18 atoms, 112 k-points, spin-polarised, light settings): 37 s on 16 vCPUs (Intel Xeon).", "r²SCAN single point with band energies (18 atoms, 336 k-points, bands at 244 k-points, spin-polarised): 71 s on 16 vCPUs (Intel Xeon).", "Together these used 9.3 vCPU-hours."]}}